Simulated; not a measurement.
{"formula": "NiPtAu2", "space_group": "P4mm", "property": "altermagnetism and spin splitting", "method": {"name": "r²SCAN", "program": "dft", "known_error": "Its classing of a given order agreed with a second analysis for all 137 antiferromagnets in our tests, so it is as sure as the calculated order and structure."}, "notes": ["The values leave out spin–orbit coupling.", "The remaining notes are on the crystal's structure and ground state.", "r²SCAN can give a metal moments that are too large, or that the real one lacks, and can choose the wrong order."], "caution": "The crystal's structure or ground state is in some doubt; see the notes after the results.", "values": {"is_altermagnet": false, "largest_spin_moment_within_a_sphere_μB": 0.95}, "structure": {"cell": {"a": 2.818, "c": 7.71}, "sites": [["Ni", "1a", 0, 0, 0], ["Pt", "1b", 0.5, 0.5, 0.2095], ["Au", "1a", 0, 0, 0.4823], ["Au", "1b", 0.5, 0.5, 0.7669]], "relaxed_in": "r²SCAN", "starting_structure": "a calculated one from the Alexandria database"}, "ground_state": {"method": "r²SCAN", "program": "dft", "energy_above_hull_meV_per_atom": 69, "magnetic_order": "antiferromagnetic", "kind_of_order_is_decided_in_this_method": false}, "notes_on_the_results": {"notes": ["In the calculated order, spins are parallel out to 6.30 Å, and opposed in all of the Ni–Ni pairs at 7.71 Å and in none at 7.97 Å. The real crystal's pattern can be another.", "It isn't an altermagnet, since a translation takes one spin's atoms to the other's, which makes the two spins' bands the same at every k-point. None of the orders that were searched is one.", "The remaining notes are on the crystal's structure and ground state.", "The magnetic order is undecided, since the lowest states are too close to rank with confidence."]}}